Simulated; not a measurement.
{"formula": "ZrPd14Au", "space_group": "P4/mmm", "property": "optical response and colour of a metal", "method": {"name": "r²SCAN", "program": "dft", "known_error": "In our tests on 21 metals, its reflectance near 633 nm missed the measured one by 4 percentage points in the median, but by 19 to 28 in copper, TiN and AuAl₂, and in an earlier test by 38 in VN."}, "notes": ["The spectrum is that of independent particles, without local fields or spin–orbit coupling. The free electrons' damping isn't calculated, but taken as 0.1 eV. The transitions between bands are smeared by 0.1 eV, and their lifetimes, which would smooth peaks and dips, are left out.", "A reflectance is a flat surface's at normal incidence, and the colour is that of its mirror reflection in daylight. They and ε are means over polarisations. The film is free-standing and has that mean ε, and the sunlight is AM1.5G. The sphere is far smaller than the wavelength, and a value for a range is a mean over photon energy.", "The lowest plasmon is taken as the first energy at which ε₁ rises through zero with an ε₂ under 2, or under 5 if that zero is sharp. The strongest peak of energy loss can lie far higher. Over 8 eV ε₁ often grazes zero, so the plasmon can be many eV wide, and another zero could have counted. Its energy hasn't been tested against measurement."], "structure": {"cell": {"a": 5.593, "c": 7.856}, "sites": [["Zr", "1a", 0, 0, 0], ["Pd", "1b", 0, 0, 0.5], ["Pd", "1d", 0.5, 0.5, 0.5], ["Pd", "2e", 0, 0.5, 0.5], ["Pd", "2f", 0, 0.5, 0], ["Pd", "8r", 0.2479, 0.2479, 0.2506], ["Au", "1c", 0.5, 0.5, 0]], "relaxed_in": "r²SCAN", "starting_structure": "a calculated one from the Alexandria database"}, "values": {"unscreened_plasma_energy_of_free_electrons_eV": 4.42, "least_unscreened_plasma_energy_over_polarisations_eV": 3.86, "polarisation_of_plasmon_and_onset": "across c", "lowest_plasmon_eV": 8.23, "interband_onset_eV": null, "reflectance_percent": {"450 nm": 59, "550 nm": 62, "633 nm": 68, "650 nm": 68}, "permittivity_at_633_nm": {"ε1": -12, "ε2": 20}, "interband_ε2": {"0.5 eV": 102, "0.75 eV": 67, "1 eV": 50, "1.25 eV": 43, "1.5 eV": 30, "2 eV": 19, "3 eV": 12, "5 eV": 6.0}, "plasmonic_quality_−ε1/ε2_at_633_nm": 0.62, "colour_CIELAB": {"L*": 83, "a*": 3, "b*": 4, "C*": 5}, "sunlight_absorbed_by_an_opaque_piece_percent": 31, "daylight_through_a_10_nm_film_percent": 24, "width_of_hyperbolic_range_eV": 0.0, "absorption_of_a_small_sphere_in_water_um2_per_um3": {"400 to 700 nm": 16, "700 to 1350 nm": 3.4}, "mean_interband_ε2_from_800_to_2500_nm": 54}, "ground_state": {"method": "r²SCAN", "program": "dft", "energy_above_hull_meV_per_atom": 16, "magnetic_order": "none"}, "notes_on_the_results": {"notes": ["The free electrons' plasma energy is 4.42 eV (4.7 across c and 3.9 along c). The plasmon is given for light polarised across c, where the crystal conducts best. With the transitions between bands, the lowest plasmon lies at 8.23 eV, where that polarisation's ε₁ rises through zero and ε₂, with the free electrons' part, is 1.8.", "For light polarised across c, the ε₂ of the transitions between bands is already over 1 at 0.3 eV, the lowest energy that is looked at, so no onset is given. A clear window, in which it stays under 1 just above the plasmon, is looked for only where the plasmon lies under 5 eV.", "The absorption of a small sphere of it in water has no strong, clear peak between 0.5 and 5 eV, but rises to 88 μm² per μm³ by 5 eV. The sphere's plasmon needs ε₁ near −3.5 and a small ε₂."]}, "run_times": {"this_property": ["r²SCAN single point with independent-particle optics (16 atoms, 256 k-points, 293 bands, k·p interpolation between the k-points): 9.8 min on 4 vCPUs (Intel Xeon)."]}}